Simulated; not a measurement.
{"formula": "K3Sr(PO4)2", "space_group": "C2/m", "property": "band gap", "method": {"name": "HSE06, without phonons or spin–orbit coupling", "program": "dft", "known_error": "We have no test on such magnets, and in our tests on 44 magnetic insulators of 3d metals HSE06 missed the measured gap by 0.7 eV on average."}, "notes": ["Whether the gap is direct is judged in the zone of the magnetic cell, which is twice as large as the crystal's primitive cell and folds its bands.", "The remaining notes are on the crystal's structure and ground state.", "r²SCAN can choose the wrong magnetic order, or give one to a crystal that really has none."], "caution": "The crystal's structure or ground state is in some doubt; see the notes after the results.", "structure": {"cell": {"a": 10.132, "b": 5.82, "c": 7.472, "beta": 96.3}, "sites": [["K", "2a", 0, 0, 0], ["K", "4i", 0.3306, 0, 0.3064], ["Sr", "2c", 0, 0, 0.5], ["P", "4i", 0.345, 0, 0.7663], ["O", "4i", 0.1923, 0, 0.7358], ["O", "4i", 0.3807, 0, 0.9747], ["O", "8j", 0.0991, 0.2842, 0.3169]], "relaxed_in": "r²SCAN", "starting_structure": "a calculated one from the Alexandria database"}, "values": {"band_gap_eV": 1.93, "gap_type": "direct", "least_direct_gap_eV": 1.93, "sizes_of_the_largest_moments_within_atomic_spheres_μB": {"O": 0.34}}, "ground_state": {"method": "r²SCAN", "program": "dft", "energy_above_hull_meV_per_atom": 69, "band_gap_eV": 1.13, "magnetic_order": "antiferromagnetic", "kind_of_order_is_decided_in_this_method": false}, "notes_on_the_results": {"notes": ["The remaining notes are on the crystal's structure and ground state.", "The crystal's relaxation began in space group P-3m1 with 14 atoms in the primitive cell, and didn't keep that symmetry.", "The magnetic order is undecided, since the lowest states are too close to rank with confidence.", "The gap depends on the order: in r²SCAN and on the same k-points, another state, with a net moment of 1.0 μB per formula unit, has a gap that is 0.12 eV narrower."]}, "run_times": {"this_property": ["HSE06 single point with band energies (28 atoms, 24 k-points, bands at 5 k-points, spin-polarised): 74 s on 16 vCPUs (Intel Xeon)."]}}